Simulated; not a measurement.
{"compound": "Zn(C4H11NO)(acac)2", "formula": "C14H25NO5Zn", "g_per_mol": 352.7, "ligands_with_charges_guessed_from_their_bond_lengths": {"C4H11NO": "CN(C)CCO, bound by 1 N and 1 O", "acac": "CC(=O)C=C(C)[O-], bound by 2 O"}, "crystal": "The start is a measured structure (at 110 K, Hamid et al., 2005, doi:10.1107/S1600536805021161; COD 2206546). As it's used here, it's in P-1 and is made of molecules, with 2 C14H25NO5Zn in a primitive cell.", "method": "Plane-wave PAW DFT in VASP 6.6.1, at 520 eV, without spin–orbit coupling. rev-vdW-DF2 relaxed the crystal, with its cell and in its starting symmetry unless a mode at Γ proved clearly unstable, and the free molecule. r²SCAN-D4, r²SCAN+rVV10 and, in all but the dearest crystals, PBE0-D4 are single points on those structures. The compound is taken to stay this crystal and to evaporate whole: melting, other crystal forms, the loss of a ligand and decomposition weren't calculated, so a value doesn't show that it can be sublimed. Each molecule is in a cube that keeps it over 9 Å from its images, with a dipole correction. The crystal's k-mesh is 2×2×2 for its energies, in a primitive cell of 7.6×10.4×11.7 Å. PBE0's exact exchange is cut off at 7 Å in both phases. No larger or smaller molecule was tried in the vapour. Its vibrations weren't calculated, so it has no vapour pressure, and the crystal's stability is untested.", "known_errors": ["In a check against measurements, rev-vdW-DF2 met our marks for enthalpies and temperatures, but missed our mark for changes between like compounds. They're mostly halides, carbonyls, cyclopentadienyls and β-diketonates, with no amide or alkoxide. Some vibrations, single points and gases' shapes were redone after its first scores.", "On 69 measured crystals the enthalpy's mean error was 13% in rev-vdW-DF2, 13% in r²SCAN-D4, 19% in r²SCAN+rVV10 and 11% in PBE0-D4, with biases of +8%, +3%, +17% and +3%. Part of that is the measurements', as two of one compound differ by 13% on average, in the 39 that have several. In rev-vdW-DF2 the change between 92 like pairs was off by 14 kJ/mol (81% of its mean size), with the right sign in 40 of the 53 changes of 10 kJ/mol or more.", "On 29, the kelvins at which a measured pressure is reached were off by 8%, 12%, 8% and 12%, in that order of methods, and the pressures by a mean 1.0, 1.6, 1.0 and 1.7 powers of ten. For the 16 metal-organics, hypothetical packings included, log10 of the calculated pressure over the measured one averaged +1.2, +1.9, +0.1 and +2.4, and 9 M(acac)3's entropies of sublimation were 12 to 20% too high, which r²SCAN+rVV10's high enthalpies offset.", "Hypothetical packings were off by 24% in 25 enthalpies and 15% in 6 temperatures, in rev-vdW-DF2. The worst temperature, ZrBr4's, was off by -44%.", "A second DFT program, our DFT code, repeated 44 early crystals' static energies on the same structures. It differed by a mean 1.5% in r²SCAN+rVV10, but was always lower in rev-vdW-DF2: by 4 to 7% for compounds with carbon, and by up to 18% for halides.", "In small crystals, 680 eV (six tested) or finer grids (five) moved the static energies by 0.6% at most. Another 3 Å on the least vacuum and the mesh's least repeat (eleven) moved them by up to 0.3%, or 2% in SbI3. A larger cell for the vibrations moved six crystals' entropies by up to 1.6%, and their lowest optical modes by up to 7%, but in 39 whose first cell had forces of over 0.04 eV/Å it moved the entropy by up to 6%, and in 17 of those a low mode by 10 to 58%. ", "For a random 30 early molecules of over 35 atoms, a longer search of the gas's shapes, from another seed, gained at most 0.6 kJ/mol (0.3% of the static energy). "], "spin": {"net_unpaired_electrons": "0", "about": "No other spin of the crystal's own molecule was calculated."}, "sublimation": [{"change": "Zn(C4H11NO)(acac)2, crystal → Zn(C4H11NO)(acac)2, gas", "static_energy_kJ_per_mol": {"rev-vdW-DF2": 148.6, "r²SCAN-D4": 141.4, "r²SCAN+rVV10": 157.3, "PBE0-D4": 134.6, "range": "22.7 kJ/mol, 16% of their mean size"}, "enthalpy_at_298_K_kJ_per_mol_guessed_as_2RT_less": {"rev-vdW-DF2": 143.7, "r²SCAN-D4": 136.4, "r²SCAN+rVV10": 152.4, "PBE0-D4": 129.6, "range": "22.8 kJ/mol, 16% of their mean size"}}], "parts_of_the_first_static_energy_kJ_per_mol": {"parting_the_rigid_molecules_in_rev-vdW-DF2": 183.4, "their_relaxing_in_the_gas_in_rev-vdW-DF2": -34.8, "the_D4_term_of_r²SCAN-D4": 72.1, "the_D4_term_of_PBE0-D4": 117.8}, "in_rev-vdW-DF2": {"mean_bonds_Å": {"measured": {"Zn–O": 2.08, "Zn–N": 2.22}, "relaxed_crystal": {"Zn–O": 2.105, "Zn–N": 2.236}, "gas": {"Zn–O": 2.152, "Zn–N": 2.202}}, "crystal": {"density_g_per_cm3": 1.393, "short_contacts_between_molecules_Å": {"O···H": 1.67, "C···H": 2.56, "O···O": 2.64, "Zn···O": 4.04}, "space_group": "P-1", "hall_symbol": "-P 1", "cell_Å_and_degrees": [7.569, 10.366, 11.738, 106.24, 103.487, 97.407], "fractional_sites": "Zn 0.4195 0.5231 0.2675; O 0.3011 0.3589 0.3178; O 0.2219 0.4396 0.0984; O 0.2719 0.6475 0.3612; O 0.5351 0.6838 0.2178; O 0.6461 0.5967 0.4427; N 0.6382 0.4130 0.2145; C 0.0951 0.2265 0.1191; C 0.4150 0.8575 0.3413; C 0.1828 0.2493 0.2443; C 0.1138 0.3215 0.0537; C 0.2949 0.7775 0.3827; C 0.5222 0.8086 0.2614; C 0.1354 0.1403 0.3012; C 0.9987 0.2832 0.9209; C 0.1761 0.8493 0.4571; C 0.6324 0.9115 0.2210; C 0.8060 0.5381 0.4341; C 0.6190 0.2740 0.2251; C 0.6366 0.4036 0.0865; C 0.8140 0.5026 0.3014; H 0.9978 0.1284 0.0685; H 0.4198 0.9677 0.3701; H 0.6407 0.6152 0.5305; H 0.2607 0.1329 0.3669; H 0.0714 0.0393 0.2313; H 0.0369 0.1703 0.3550; H 0.9250 0.3658 0.9090; H 0.8974 0.1856 0.8899; H 0.0929 0.2755 0.8613; H 0.0291 0.8164 0.4014; H 0.2161 0.9619 0.4856; H 0.1861 0.8172 0.5398; H 0.7820 0.9145 0.2556; H 0.6072 0.0155 0.2548; H 0.5971 0.8778 0.1192; H 0.7982 0.4480 0.4668; H 0.9337 0.6134 0.4941; H 0.4893 0.2086 0.1581; H 0.6125 0.2769 0.3184; H 0.7376 0.2284 0.2049; H 0.6567 0.5065 0.0777; H 0.5020 0.3437 0.0225; H 0.7484 0.3534 0.0605; H 0.8327 0.5975 0.2769; H 0.9347 0.4547 0.2908"}, "gas": {"Zn(C4H11NO)(acac)2": {"search": "The learned potential OrbMol-v2 relaxed 16 shaken starts, with any groups turned, and no other isomer tried. DFT relaxed the shape that it has in the crystal's start, and the potential's lowest. They ended within 0.3 kJ/mol.", "ligand_atoms_at_bonding_distance": "Zn has 1 N and 5 O", "dipole_D": 2.19, "structure_Å": "Zn 0.206 -0.027 -0.036; O -1.228 -0.521 1.443; O 0.281 -1.966 -0.591; O -1.402 0.648 -1.083; O 1.454 1.056 -1.203; O -0.214 1.930 1.568; N 1.844 -0.194 1.426; C -1.811 -2.591 0.409; C -0.223 2.172 -2.498; C -2.038 -1.502 1.271; C -0.695 -2.781 -0.435; C -1.381 1.548 -1.988; C 1.096 1.907 -2.096; C -3.313 -1.452 2.077; C -0.610 -4.051 -1.249; C -2.732 1.956 -2.531; C 2.230 2.668 -2.744; C 0.787 1.769 2.579; C 1.532 -1.193 2.462; C 3.055 -0.625 0.698; C 2.056 1.150 2.003; H -2.573 -3.370 0.393; H -0.363 2.927 -3.272; H -0.927 1.267 1.729; H -3.072 -1.297 3.140; H -3.922 -2.359 1.969; H -3.903 -0.582 1.749; H -0.619 -3.791 -2.319; H -1.430 -4.750 -1.039; H 0.353 -4.546 -1.049; H -3.265 1.061 -2.884; H -2.660 2.687 -3.347; H -3.330 2.387 -1.713; H 2.776 3.232 -1.971; H 1.885 3.364 -3.520; H 2.941 1.953 -3.186; H 0.394 1.173 3.420; H 1.045 2.767 2.974; H 1.369 -2.165 1.977; H 0.612 -0.924 2.993; H 2.370 -1.281 3.183; H 3.289 0.109 -0.082; H 2.858 -1.596 0.223; H 3.912 -0.726 1.393; H 2.420 1.794 1.187; H 2.838 1.112 2.793"}}}, "doubts": ["Some of these results are doubtful; see the notes after them."], "notes_on_the_results": {"doubts": ["In the gas the longest Zn–O is over 15% longer than in the crystal, so the molecule's own bonding changes as it leaves. Its mean bonds are still over the crystal's bonded pairs."]}, "run_times": ["r²SCAN single point on a molecule, to choose its spin, in VASP (46 atoms): 47 s on 16 vCPUs (AMD EPYC).", "rev-vdW-DF2 relaxation of a crystal and its cell in VASP (92 atoms): 1,033 s on 16 vCPUs (AMD EPYC).", "single points on a crystal, up to r²SCAN+rVV10, in VASP (92 atoms): 807 s on 16 vCPUs (AMD EPYC).", "single points on a crystal, up to PBE0, in VASP (92 atoms): 3,180 s on 32 vCPUs (AMD EPYC).", "rev-vdW-DF2 single point on a molecule in its crystal's shape, in VASP (46 atoms): 134 s on 16 vCPUs (AMD EPYC).", "a search of a molecule's shapes, with the learned potential OrbMol-v2 (46 atoms): 65 s on 8 vCPUs (Intel Xeon).", "rev-vdW-DF2 relaxation of a molecule in VASP, 2 runs (46 atoms): 645 to 1,406 s each on 16 vCPUs (AMD EPYC).", "single points on a molecule, up to r²SCAN+rVV10, in VASP (46 atoms): 609 s on 16 vCPUs (AMD EPYC).", "single points on a molecule, up to PBE0, in VASP (46 atoms): 334 s on 16 vCPUs (Intel Xeon)."]}